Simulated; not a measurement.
{"formula": "Fe4O5F3", "space_group": "Pc", "property": "refractive index and optical absorption", "method": {"name": "r²SCAN+U by independent particles, moved to HSE06's gap, without excitons, local fields, phonons or spin–orbit coupling", "program": "dft", "known_error": "We have no test on magnets, and in our tests on 54 other crystals with direct gaps over 1.2 eV, it missed the refractive index measured below the gap by 3% on average."}, "notes": ["In a magnet one shift for all transitions is crude, and those within an ion's own shell, which colour many such crystals, are missing.", "The onsets share the error of HSE06's gap. In our tests on 44 magnetic insulators of 3d metals, HSE06 missed the measured gap, mostly an edge of absorption, by 0.7 eV on average, and was usually too wide.", "The remaining notes are on the crystal's structure and ground state.", "In our tests on oxides, the gap in r²SCAN with a U missed measured ones by 0.5 eV on average, and was about as often too wide as too narrow.", "r²SCAN+U can choose the wrong magnetic order, or give one to a crystal that really has none."], "caution": "The crystal's structure or ground state is in some doubt; see the notes after the results.", "values": {"refractive_index_at_long_wavelengths": 2.39, "electronic_permittivity": 5.69, "refractive_index_at_589_nm": 3.31, "refractive_index_at_589_nm_by_polarisation": {"along b": 2.91, "at 26° from a": 2.93, "at 20° from c": 3.99}, "birefringence_at_long_wavelengths": 0.294, "birefringence_at_589_nm": 1.083, "abbe_number": null, "onset_of_direct_absorption_at_1_per_μm_eV": 2.11, "onset_above_band_gap_eV": 0.01, "onset_of_direct_absorption_at_10_per_μm_eV": 2.15, "direct_absorption_at_589_nm_per_μm": 0, "efficiency_of_an_ideal_solar_cell_0.5_μm_thick_by_direct_absorption_percent": 20.4}, "structure": {"cell": {"a": 5.516, "b": 4.59, "c": 10.162, "beta": 95.41}, "sites": [["Fe", "2a", 0, 0.1961, 0], ["Fe", "2a", 0.2422, 0.26, 0.7619], ["Fe", "2a", 0.4845, 0.2761, 0.5219], ["Fe", "2a", 0.7356, 0.2214, 0.2438], ["O", "2a", 0.2232, 0.0657, 0.5972], ["O", "2a", 0.2629, 0.435, 0.9264], ["O", "2a", 0.4987, 0.4598, 0.6936], ["O", "2a", 0.7173, 0.0453, 0.0783], ["O", "2a", 0.9842, 0.0403, 0.8255], ["F", "2a", -0.0029, 0.4566, 0.1727], ["F", "2a", 0.4778, 0.0541, 0.3424], ["F", "2a", 0.7702, 0.4508, 0.429]], "relaxed_in": "r²SCAN+U (U = 2.5 eV on Fe)", "starting_structure": "a calculated one from the Materials Project"}, "ground_state": {"method": "r²SCAN+U", "program": "dft", "energy_above_hull_meV_per_atom": 71, "magnetic_order": "antiferromagnetic"}, "notes_on_the_results": {"notes": ["Every transition is moved up by 1.01 eV, which makes the least direct gap 2.11 eV, as in HSE06. That is also its band gap, to within 0.02 eV.", "The transition across r²SCAN+U's least direct gap is weak: its Kane energy 2|p|²/m is 0.10 eV, as a mean over polarisations. No transition at that point up to 3.0 eV higher has a mean Kane energy of 1 eV. But absorption is strong just above that gap, so the transition across the least direct gap doesn't describe the edge.", "The polarisations' onsets lie close together: their spread, from where one reaches 1 per μm to where all do, is 0.02 eV.", "Up to 9 eV, the mean ε₂, smoothed by 0.1 eV, has peaks of 5.0 at 2.6 eV, 5.9 at 4.3 eV and 3.3 at 7.1 eV.", "The mean index rises by 0.0499 from 656 to 486 nm, for an Abbe number of 46.9, which doesn't count, since the crystal absorbs at or near those wavelengths.", "Sunlight (AM1.5G) offers 12.6 mA/cm² above the band gap of 2.09 eV, of which a film 500 nm thick on a mirror, with no reflection at its front, absorbs 12.3. With only the radiative loss of a perfect absorber with that gap, a film's efficiency would be 20.4%.", "The remaining notes are on the crystal's structure and ground state.", "Another structure of this formula, one from the Materials Project in space group Amm2, lies 5 meV per atom below the crystal."]}, "run_times": {"this_property": ["HSE06 single point with band energies (48 atoms, 18 k-points, bands at 10 k-points, spin-polarised): 4.3 min on 32 vCPUs (Intel Xeon).", "r²SCAN+U single point with independent-particle optics (48 atoms, 84 k-points, 42-point k-mesh for the optics, 431 bands, k·p interpolation between the k-points, spin-polarised): 7.5 min on 16 vCPUs (Intel Xeon).", "r²SCAN+U single point with independent-particle optics (48 atoms, 84 k-points, 1 k-point for the optics, 139 empty bands, spin-polarised): 8.8 min on 16 vCPUs (Intel Xeon).", "Together these used 6.7 vCPU-hours."]}}